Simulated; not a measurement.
{"formula": "MgNiPdO4", "space_group": "Imma", "property": "magnetic ordering temperature, exchange couplings and magnons", "method": {"name": "r²SCAN+U (U = 2.4 eV on Ni) fit to collinear orders' energies, with a classical Monte Carlo", "program": "The DFT code and UppASD 6.0.2", "known_error": "On oxides and fluorides with a U it was mostly too low, and came within a quarter of the measured ordering temperature for 7 of 9 in our first test but only 1 of 11 in a second, where it gave 0.1 to 2 times the measured one, and it was far too high for a ferromagnetic iodide."}, "notes": ["The couplings are from the energies of collinear orders, with the relaxed crystal held. 15 runs were made, in cells of up to 28 atoms. The k-meshes have 64 to 125 points.", "The magnons are from linear spin-wave theory without anisotropy.", "The Curie–Weiss temperature is much rougher than an ordering temperature, and can have the wrong sign where couplings compete.", "A coupling's neighbours are the number of such pairs that an atom of its first site has, on average.", "With the same couplings, quantum spins S would have mean-field and Curie–Weiss temperatures (S + 1)/S times as large as these classical ones.", "With a U the couplings and magnons may still be too strong. Classical spins order too low, which can hide that in the temperature.", "The remaining notes are on the crystal's structure and ground state.", "In our tests on oxides of divalent Mn or Ni, the gap in r²SCAN with a U was mostly too narrow, by up to 1.8 eV.", "r²SCAN+U can choose the wrong magnetic order, or give one to a crystal that really has none."], "caution": "Some of these results are doubtful; see the notes after them.", "values": {"neel_temperature_K": 13, "mean_field_temperature_K": 27, "curie_weiss_temperature_K": -2.6, "model_keeps_the_order": true, "magnon_bandwidth_meV": 16, "fastest_magnon_speed_km_per_s": 2.4, "slowest_magnon_speed_km_per_s": 0.8, "mean_spins_with_what_they_induce_μB": {"Ni": 2.0}, "chief_couplings": [{"pair": "Ni–Ni", "distance_Å": 2.95, "neighbours": 2, "spins": "parallel", "J_meV": 3.03}, {"pair": "Ni–Ni", "distance_Å": 5.24, "neighbours": 4, "spins": "opposed", "J_meV": -0.01}, {"pair": "Ni–Ni", "distance_Å": 5.9, "neighbours": 2, "spins": "parallel", "J_meV": -1.12}, {"pair": "Ni–Ni", "distance_Å": 6.02, "neighbours": 4, "spins": "opposed", "J_meV": -0.67}, {"pair": "Ni–Ni", "distance_Å": 6.02, "neighbours": 2, "spins": "parallel", "J_meV": -0.38}, {"pair": "Ni–Ni", "distance_Å": 6.02, "neighbours": 4, "spins": "opposed", "J_meV": -0.26}, {"pair": "Ni–Ni", "distance_Å": 6.71, "neighbours": 4, "spins": "parallel", "J_meV": 0.01}]}, "structure": {"cell": {"a": 5.896, "b": 6.024, "c": 8.585}, "sites": [["Mg", "4e", 0, 0.25, 0.6405], ["Ni", "4c", 0.25, 0.25, 0.25], ["Pd", "4a", 0, 0, 0], ["O", "8h", 0, 0.0179, 0.2331], ["O", "8i", 0.2276, 0.25, 0.0038]], "relaxed_in": "r²SCAN+U (U = 2.4 eV on Ni)", "starting_structure": "a calculated one from the Alexandria database"}, "ground_state": {"method": "r²SCAN+U", "program": "dft", "energy_above_hull_meV_per_atom": 10, "magnetic_order": "antiferromagnetic"}, "notes_on_the_results": {"notes": ["They are fitted to E = −Σ J e·e over pairs of unit vectors, so a positive J favours parallel spins. There are 7 couplings, out to 6.7 Å, which take in those of longer bonds. The fit misses the energies by 0.01 meV per spin, where those energies span 9.8 meV per spin.", "All of one atom's couplings add up to: Ni +6.86 meV. In such a sum each counts as positive where it favours this order. In the model, parallel spins lie 3.8 meV per spin above this order, with the structure held.", "In the model this order is stable against every small turn, so no spiral, canting or other order lies lower.", "Couplings that oppose this order cancel 30% of those that favour it. The Monte Carlo's figure is sensitive to errors in that share."]}, "run_times": {"this_property": ["r²SCAN+U single point, 13 runs (28 atoms, spin-polarised): from 13 s (64 k-points) to 28 s (72 k-points) on 16 vCPUs (AMD EPYC), summing to 3.7 min.", "r²SCAN+U single point, 2 runs (14 atoms, 5×5×5 k-mesh, spin-polarised): 19 to 24 s each on 4 vCPUs (AMD EPYC).", "UppASD, classical Heisenberg Monte Carlo temperature scan with the model's ground state and spin waves (4 spins and 44 couplings per cell, supercells of some thousands of spins): 26 s on 16 vCPUs (AMD EPYC).", "Together these used 69 vCPU-minutes."]}}